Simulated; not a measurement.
{"material": "monolayer HfSe₂ on TiTe₂", "family": "contacts to monolayer semiconductors", "design": {"channel": "HfSe2", "contact": "TiTe2", "face": null}, "system": "monolayer HfSe₂ on TiTe₂", "channel": "HfSe₂", "contact": "TiTe₂", "contact_structure": "1T", "contact_face": "(0001)", "method": "One unstrained sheet on a slab of the contact, relaxed in r²SCAN+rVV10 by our DFT code, with 0.1 eV of Gaussian smearing, from a structure that the learned potential PET-MAD had chosen and relaxed. The free sheet's HSE06 band edges, with spin–orbit shifts from r²SCAN in VASP, are placed by the electrostatic potential at the sheet's innermost atoms. The values are the cells' weighted mean.", "check_against_measurements": {"summary": "Against published spectra of 18 monolayers on clean conductors (such as those of Bruix et al.), hole barriers were 0.20 eV off (root mean square, and 0.64 at worst), and the change from one channel to another 0.13 eV off, while three monolayer transistors' electron barriers (Xing et al. and Liu et al.) were 0.16 to 0.63 eV under the calculated ones. The change from one contact to another is much less sure: in those spectra it was 0.23 eV off, no better than predicting no change (0.20), and in devices, mostly of thicker flakes that were calculated as one sheet, it was 0.34 eV off against 0.42, a gain that rests on one laboratory's series, with only 5 of 14 large calculated changes measured at half their size or more. One more measured contact gave no result, as its relaxation didn't settle. A later comparison, with one spectrum each of MoSSe, WSSe, PtTe₂, phosphorene, arsenene and PbI₂ (such as that of Sakano et al.), was worse: their hole barriers were 0.38 eV off (0.73 for phosphorene), and a change of channel 0.41 eV, against 0.73 for predicting none. Beyond those, only the dichalcogenides of Mo and W, PtSe₂, InSe and GaSe were compared. The other properties, the metallic compounds and most of the other contacts weren't.", "properties": {"electron barrier": {"bar": "missed, with an error of 0.23 eV in a change of contact in spectra, against 0.20 for predicting no change, though it met the bar in devices and, over all the spectra, for a change of channel", "least_change_taken_as_resolved": "0.45 eV"}, "hole barrier": {"bar": "missed, with an error of 0.23 eV in a change of contact in spectra, against 0.20 for predicting no change, though it met the bar in devices and, over all the spectra, for a change of channel", "least_change_taken_as_resolved": "0.45 eV"}}, "failed": {"a barrier's change between two contacts, against spectra": "an error in a change of 0.23 eV, against a bar of 0.40 and 0.20 for predicting no change, though it beat that against devices"}}, "limits": "This is an ideal, clean and static contact to an undoped sheet, unlike a metal that is evaporated straight onto one. The free sheet's edges are moved rigidly, which leaves out the contact's screening of the gap and the mixing of their states. Barriers read from transistors can be far lower. Only pure Fe, Co and Ni have spin, and no charge density wave is looked for, though a contact's free top layer can relax into one. The sheet can shift one thin slab's work function by up to about 0.3 eV.", "definitions": "The electron barrier is the sheet's conduction edge less the Fermi level, and the hole barrier the Fermi level less its valence edge. The spacing is between the two facing planes of atoms. The work of separation parts the two without letting either relax.", "free_sheet": {"structure": "1T", "lattice_A": [3.754, 3.754], "ionisation_energy_eV": 5.908, "electron_affinity_eV": 4.772}, "values": {"electron_barrier_eV": 0.313, "hole_barrier_eV": 0.823, "work_function_of_slab_underside_eV": 5.027, "vacuum_level_change_on_adding_sheet_eV": 0.059, "rigid_work_of_separation_J_per_m2": 0.302, "spacing_between_outer_planes_A": 3.293}, "cells": [{"contact_thickness": "2 layers", "contact_strains": [-0.0078, -0.0078], "area_A2": 12.21, "weight": 0.807, "values": {"electron_barrier_eV": 0.3, "hole_barrier_eV": 0.836, "work_function_of_slab_underside_eV": 5.001, "vacuum_level_change_on_adding_sheet_eV": 0.071, "rigid_work_of_separation_J_per_m2": 0.316, "spacing_between_outer_planes_A": 3.236}, "largest_force_eV_per_A": 0.005, "structure_from_learned_potential": {"cell_A": [[3.754, 0.0, 0.0], [-1.877, 3.251, 0.0], [0.0, 0.0, 30.614]], "symbols": ["Hf", "Se", "Se", "Te", "Ti", "Te", "Te", "Ti", "Te"], "positions_A": [[1.888, 1.128, 22.068], [1.89, 3.301, 23.614], [3.767, 2.216, 20.506], [0.006, 0.034, 17.235], [1.884, 1.104, 15.514], [0.006, 2.197, 13.781], [0.0, 0.0, 10.457], [1.877, 1.084, 8.732], [0.0, 2.168, 7.0]]}, "structure_after_dft": {"cell_A": [[3.754, 0.0, 0.0], [-1.877, 3.251, 0.0], [0.0, 0.0, 30.614]], "symbols": ["Hf", "Se", "Se", "Te", "Ti", "Te", "Te", "Ti", "Te"], "positions_A": [[1.888, 1.123, 22.007], [1.888, 3.29, 23.564], [3.765, 2.206, 20.448], [0.005, 0.021, 17.212], [1.882, 1.103, 15.497], [0.005, 2.187, 13.788], [0.0, 0.0, 10.506], [1.877, 1.084, 8.804], [0.0, 2.168, 7.079]]}}, {"contact_thickness": "2 layers", "contact_strains": [0.0327, 0.0327], "area_A2": 158.7, "weight": 0.193, "values": {"electron_barrier_eV": 0.367, "hole_barrier_eV": 0.769, "work_function_of_slab_underside_eV": 5.138, "vacuum_level_change_on_adding_sheet_eV": 0.005, "rigid_work_of_separation_J_per_m2": 0.24, "spacing_between_outer_planes_A": 3.534}, "largest_force_eV_per_A": 0.03, "structure_from_learned_potential": {"cell_A": [[-9.386, -9.754, 0.0], [3.754, -13.006, 0.0], [0.0, 0.0, 30.456]], "symbols": ["Hf", "Se", "Se", "Hf", "Se", "Se", "Hf", "Se", "Se", "Hf", "Se", "Se", "Hf", "Se", "Se", "Hf", "Se", "Se", "Hf", "Se", "Se", "Hf", "Se", "Se", "Hf", "Se", "Se", "Hf", "Se", "Se", "Hf", "Se", "Se", "Hf", "Se", "Se", "Hf", "Se", "Se", "Te", "Te", "Te", "Te", "Te", "Te", "Te", "Te", "Te", "Te", "Te", "Te", "Ti", "Ti", "Ti", "Ti", "Ti", "Ti", "Ti", "Ti", "Ti", "Ti", "Ti", "Ti", "Te", "Te", "Te", "Te", "Te", "Te", "Te", "Te", "Te", "Te", "Te", "Te", "Te", "Te", "Te", "Te", "Te", "Te", "Te", "Te", "Te", "Te", "Te", "Te", "Ti", "Ti", "Ti", "Ti", "Ti", "Ti", "Ti", "Ti", "Ti", "Ti", "Ti", "Ti", "Te", "Te", "Te", "Te", "Te", "Te", "Te", "Te", "Te", "Te", "Te", "Te"], "positions_A": [[-7.716, -34.66, 21.877], [-7.713, -32.497, 23.446], [-5.846, -33.566, 20.323], [-9.593, -31.403, 21.903], [-9.594, -29.23, 23.453], [-7.708, -30.316, 20.368], [-11.46, -28.145, 21.886], [-11.46, -25.97, 23.426], [-9.563, -27.07, 20.343], [-5.832, -31.414, 21.906], [-5.816, -29.239, 23.456], [-3.966, -30.33, 20.334], [-7.701, -28.152, 21.919], [-7.699, -25.961, 23.437], [-5.824, -27.088, 20.343], [-9.579, -24.896, 21.873], [-9.578, -22.726, 23.419], [-7.698, -23.826, 20.3], [-3.944, -28.163, 21.891], [-3.949, -25.978, 23.425], [-2.079, -27.078, 20.311], [-5.823, -24.903, 21.867], [-5.827, -22.726, 23.406], [-3.947, -23.818, 20.296], [-7.708, -21.654, 21.854], [-7.692, -19.496, 23.425], [-5.833, -20.563, 20.289], [-2.079, -24.905, 21.865], [-2.096, -22.736, 23.423], [-0.204, -23.802, 20.327], [-3.955, -21.648, 21.852], [-3.956, -19.486, 23.418], [-2.062, -20.548, 20.325], [-5.828, -18.405, 21.864], [-5.815, -16.238, 23.424], [-3.942, -17.314, 20.31], [-3.951, -15.148, 21.864], [-3.959, -12.98, 23.421], [-2.07, -14.058, 20.308], [-0.009, 0.005, 16.867], [-4.711, -4.89, 16.814], [-0.968, -3.783, 16.82], [-5.623, -8.684, 16.83], [-1.876, -7.576, 16.784], [1.865, -6.471, 16.82], [-6.574, -12.45, 16.842], [-2.797, -11.375, 16.827], [0.949, -10.272, 16.839], [-3.763, -15.168, 16.843], [-0.012, -14.089, 16.842], [-4.696, -18.962, 16.849], [0.616, -2.164, 15.2], [-4.08, -7.069, 15.168], [-0.318, -5.945, 15.166], [-4.989, -10.858, 15.189], [-1.226, -9.764, 15.177], [2.512, -8.659, 15.192], [-5.944, -14.621, 15.194], [-2.189, -13.562, 15.195], [1.567, -12.469, 15.206], [-3.147, -17.354, 15.193], [0.598, -16.267, 15.181], [-4.072, -21.155, 15.206], [-7.201, -10.29, 13.539], [-2.516, -5.408, 13.514], [-8.135, -14.064, 13.525], [-3.439, -9.217, 13.518], [0.323, -8.117, 13.52], [-5.322, -16.785, 13.527], [-4.378, -13.0, 13.524], [-0.617, -11.922, 13.53], [-6.257, -20.587, 13.544], [-1.579, -15.71, 13.524], [-1.571, -1.61, 13.537], [-6.277, -6.504, 13.529], [0.0, 0.0, 10.313], [-4.693, -4.877, 10.313], [-0.939, -3.793, 10.313], [-5.632, -8.671, 10.313], [-1.877, -7.587, 10.313], [1.877, -6.503, 10.313], [-6.57, -12.464, 10.313], [-2.816, -11.38, 10.313], [0.939, -10.296, 10.313], [-3.754, -15.174, 10.313], [0.0, -14.09, 10.313], [-4.693, -18.967, 10.313], [0.626, -2.168, 8.657], [-4.067, -7.045, 8.657], [-0.313, -5.961, 8.657], [-5.006, -10.838, 8.657], [-1.252, -9.754, 8.657], [2.503, -8.671, 8.657], [-5.945, -14.632, 8.657], [-2.19, -13.548, 8.657], [1.564, -12.464, 8.657], [-3.129, -17.341, 8.657], [0.626, -16.257, 8.657], [-4.067, -21.134, 8.657], [-7.196, -10.296, 7.0], [-2.503, -5.419, 7.0], [-8.135, -14.09, 7.0], [-3.442, -9.212, 7.0], [0.313, -8.129, 7.0], [-5.319, -16.799, 7.0], [-4.38, -13.006, 7.0], [-0.626, -11.922, 7.0], [-6.257, -20.593, 7.0], [-1.564, -15.715, 7.0], [-1.564, -1.626, 7.0], [-6.257, -6.503, 7.0]]}, "structure_after_dft": {"cell_A": [[-9.386, -9.754, 0.0], [3.754, -13.006, 0.0], [0.0, 0.0, 30.456]], "symbols": ["Hf", "Se", "Se", "Hf", "Se", "Se", "Hf", "Se", "Se", "Hf", "Se", "Se", "Hf", "Se", "Se", "Hf", "Se", "Se", "Hf", "Se", "Se", "Hf", "Se", "Se", "Hf", "Se", "Se", "Hf", "Se", "Se", "Hf", "Se", "Se", "Hf", "Se", "Se", "Hf", "Se", "Se", "Te", "Te", "Te", "Te", "Te", "Te", "Te", "Te", "Te", "Te", "Te", "Te", "Ti", "Ti", "Ti", "Ti", "Ti", "Ti", "Ti", "Ti", "Ti", "Ti", "Ti", "Ti", "Te", "Te", "Te", "Te", "Te", "Te", "Te", "Te", "Te", "Te", "Te", "Te", "Te", "Te", "Te", "Te", "Te", "Te", "Te", "Te", "Te", "Te", "Te", "Te", "Ti", "Ti", "Ti", "Ti", "Ti", "Ti", "Ti", "Ti", "Ti", "Ti", "Ti", "Ti", "Te", "Te", "Te", "Te", "Te", "Te", "Te", "Te", "Te", "Te", "Te", "Te"], "positions_A": [[-7.71, -34.656, 21.899], [-7.712, -32.502, 23.478], [-5.845, -33.563, 20.344], [-9.588, -31.4, 21.93], [-9.594, -29.228, 23.486], [-7.708, -30.314, 20.394], [-11.459, -28.144, 21.908], [-11.459, -25.971, 23.453], [-9.56, -27.071, 20.364], [-5.83, -31.41, 21.931], [-5.813, -29.239, 23.488], [-3.966, -30.332, 20.355], [-7.7, -28.149, 21.945], [-7.695, -25.961, 23.466], [-5.824, -27.088, 20.363], [-9.578, -24.896, 21.893], [-9.576, -22.73, 23.446], [-7.698, -23.824, 20.319], [-3.944, -28.157, 21.912], [-3.945, -25.978, 23.452], [-2.079, -27.077, 20.331], [-5.821, -24.9, 21.884], [-5.826, -22.728, 23.435], [-3.947, -23.817, 20.315], [-7.705, -21.652, 21.872], [-7.691, -19.5, 23.454], [-5.832, -20.564, 20.308], [-2.074, -24.9, 21.885], [-2.096, -22.736, 23.454], [-0.202, -23.798, 20.348], [-3.952, -21.646, 21.872], [-3.958, -19.486, 23.446], [-2.061, -20.549, 20.348], [-5.827, -18.401, 21.883], [-5.815, -16.239, 23.451], [-3.943, -17.315, 20.329], [-3.949, -15.146, 21.884], [-3.957, -12.982, 23.447], [-2.07, -14.057, 20.328], [-0.006, 0.002, 16.837], [-4.714, -4.89, 16.793], [-0.962, -3.782, 16.797], [-5.626, -8.69, 16.807], [-1.873, -7.584, 16.775], [1.876, -6.476, 16.798], [-6.571, -12.458, 16.816], [-2.798, -11.387, 16.803], [0.953, -10.282, 16.814], [-3.76, -15.171, 16.813], [-0.013, -14.09, 16.817], [-4.694, -18.965, 16.823], [0.62, -2.162, 15.167], [-4.077, -7.06, 15.148], [-0.316, -5.947, 15.146], [-4.996, -10.852, 15.156], [-1.235, -9.76, 15.151], [2.508, -8.661, 15.162], [-5.942, -14.62, 15.152], [-2.189, -13.558, 15.152], [1.566, -12.467, 15.172], [-3.146, -17.348, 15.154], [0.604, -16.26, 15.153], [-4.072, -21.146, 15.173], [-7.2, -10.295, 13.525], [-2.513, -5.415, 13.51], [-8.136, -14.072, 13.514], [-3.439, -9.221, 13.512], [0.321, -8.123, 13.514], [-5.323, -16.793, 13.512], [-4.378, -13.005, 13.508], [-0.617, -11.926, 13.517], [-6.256, -20.592, 13.53], [-1.575, -15.716, 13.51], [-1.57, -1.617, 13.525], [-6.271, -6.51, 13.518], [0.0, 0.0, 10.297], [-4.693, -4.877, 10.297], [-0.939, -3.793, 10.297], [-5.632, -8.671, 10.297], [-1.877, -7.587, 10.297], [1.877, -6.503, 10.297], [-6.57, -12.464, 10.297], [-2.816, -11.38, 10.297], [0.939, -10.296, 10.297], [-3.754, -15.174, 10.297], [0.0, -14.09, 10.297], [-4.693, -18.967, 10.297], [0.626, -2.168, 8.66], [-4.067, -7.045, 8.66], [-0.313, -5.961, 8.66], [-5.006, -10.838, 8.66], [-1.252, -9.754, 8.66], [2.503, -8.671, 8.66], [-5.945, -14.632, 8.66], [-2.19, -13.548, 8.66], [1.564, -12.464, 8.66], [-3.129, -17.341, 8.66], [0.626, -16.257, 8.66], [-4.067, -21.134, 8.66], [-7.196, -10.296, 7.004], [-2.503, -5.419, 7.004], [-8.135, -14.09, 7.004], [-3.442, -9.212, 7.004], [0.313, -8.129, 7.004], [-5.319, -16.799, 7.004], [-4.38, -13.006, 7.004], [-0.626, -11.922, 7.004], [-6.257, -20.593, 7.004], [-1.564, -15.715, 7.004], [-1.564, -1.626, 7.004], [-6.257, -6.503, 7.004]]}}], "run_times": ["starting structure from the learned potential PET-MAD, 2 runs (9 to 111 atoms): 18 to 35 s each on 16 vCPUs (AMD EPYC).", "r²SCAN+rVV10 relaxation in our DFT code (9 atoms): 71 s on 16 vCPUs (Intel Xeon).", "r²SCAN+rVV10 single point in our DFT code (9 atoms): 39 s on 16 vCPUs (Intel Xeon).", "r²SCAN+rVV10 single points on the whole and its two parts in our DFT code (9 atoms): 38 s on 16 vCPUs (Intel Xeon).", "r²SCAN+rVV10 relaxation in our DFT code (111 atoms): 1,523 s on 60 vCPUs (Intel Xeon).", "r²SCAN+rVV10 single point in our DFT code (111 atoms): 648 s on 60 vCPUs (Intel Xeon).", "r²SCAN+rVV10 single points on the whole and its two parts in our DFT code (111 atoms): 211 s on 60 vCPUs (AMD EPYC)."]}